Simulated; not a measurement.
{"formula": "C17H15N7O", "space_group": "P-1", "property": "effective masses", "method": {"name": "r²SCAN+rVV10 without spin–orbit coupling or phonons, as the bare bands' conductivity masses, averaged over each edge's carriers at 300 K", "program": "The DFT code and BoltzTraP2 26.3.1"}, "notes": ["A carrier's mass is the harmonic mean over directions.", "The distance to the next band is the least at one k-point, among the states within 0.1 eV of the edge.", "Values are capped at 50 mₑ. A heavier mass is only rough, and the interpolation's noise can make it far too light.", "Coordinates of k are in the reciprocal axes of the conventional cell.", "The remaining notes are on the crystal's structure and ground state.", "In a crystal of molecules, the gap in r²SCAN+rVV10 was typically 35 to 45% narrower than by G₀W₀ in our tests."], "structure": {"cell": {"a": 5.326, "b": 10.581, "c": 14.37, "alpha": 112.49, "beta": 95.72, "gamma": 92.51}, "sites": [["C", "2i", -0.0195, 0.1769, 0.0619], ["C", "2i", 0.0111, 0.2857, 0.4876], ["C", "2i", 0.0369, 0.3343, 0.4058], ["C", "2i", 0.0476, 0.0217, 0.7739], ["C", "2i", 0.0683, 0.1826, 0.5943], ["C", "2i", 0.1414, 0.1009, 0.6526], ["C", "2i", 0.1744, 0.2033, 0.5165], ["C", "2i", 0.1999, 0.4581, 0.8518], ["C", "2i", 0.22, 0.3919, 0.9182], ["C", "2i", 0.2235, 0.2262, 0.123], ["C", "2i", 0.2561, 0.9453, 0.7622], ["C", "2i", 0.3581, 0.0294, 0.637], ["C", "2i", 0.3658, 0.4996, 0.7077], ["C", "2i", 0.3782, 0.439, 0.7834], ["C", "2i", 0.4137, 0.949, 0.6917], ["C", "2i", 0.4143, 0.7039, 0.1543], ["C", "2i", 0.4172, 0.3095, 0.9158], ["H", "2i", 0.0786, 0.977, 0.1708], ["H", "2i", 0.0472, 0.5213, 0.8491], ["H", "2i", 0.0814, 0.4023, 0.9705], ["H", "2i", 0.2048, 0.2508, 0.2032], ["H", "2i", 0.2469, 0.7225, 0.3314], ["H", "2i", 0.2925, 0.8844, 0.8071], ["H", "2i", 0.2612, 0.7697, 0.1609], ["H", "2i", 0.3318, 0.6123, 0.5868], ["H", "2i", 0.3439, 0.1655, 0.4848], ["H", "2i", 0.2973, 0.3199, 0.1164], ["H", "2i", 0.3562, 0.1481, 0.0959], ["H", "2i", 0.4813, 0.0384, 0.5839], ["H", "2i", 0.4426, 0.2541, 0.965], ["H", "2i", 0.4237, 0.1108, 0.3206], ["H", "2i", 0.5215, 0.4847, 0.6613], ["O", "2i", 0.233, 0.326, 0.366], ["N", "2i", 0.0119, 0.9032, 0.28], ["N", "2i", 0.1418, 0.7467, 0.392], ["N", "2i", 0.1737, 0.6128, 0.6218], ["N", "2i", 0.1737, 0.5639, 0.6958], ["N", "2i", 0.18, 0.6832, 0.4557], ["N", "2i", 0.2139, 0.8639, 0.9869], ["N", "2i", 0.4311, 0.6414, 0.2193]], "relaxed_in": "r²SCAN+rVV10", "starting_structure": "a measured one from the Crystallography Open Database"}, "values": {"electron_mass_mₑ": 4.1, "electron_masses_by_direction_mₑ": {"at 2° from [101]": 1.5, "at 17° from a": 23, "at 2° from the normal to the ac plane": "over 50"}, "electron_density_of_states_mass_mₑ": 6.0, "effective_density_of_conduction_states_at_300_K_per_cm3": 3.7e+20, "conduction_bottom_at": "zone-boundary point k = (0.5, −0.5, 0)", "distance_to_the_next_conduction_band_eV": 0.08, "hole_mass_mₑ": 4.4, "hole_masses_by_direction_mₑ": {"at 10° from [1−11]": 1.7, "at 18° from the normal to the ac plane": 12, "at 16° from a": "over 50"}, "hole_density_of_states_mass_mₑ": 9.4, "effective_density_of_valence_states_at_300_K_per_cm3": 7.2e+20, "valence_top_at": "near k = (0.02, 0.25, −0.47)", "distance_to_the_next_valence_band_eV": 0.01}, "ground_state": {"method": "r²SCAN+rVV10", "program": "dft", "energy_above_hull_meV_per_atom": 245, "magnetic_order": "none"}, "notes_on_the_results": {"notes": ["Electrons, whose edge lies at the zone-boundary point k = (0.5, −0.5, 0): 1.48 mₑ at 2° from [101], 23.3 at 17° from a and 83 at 2° from the normal to the ac plane, with a harmonic mean of 4.10. Their density-of-states mass, with all bands and valleys, is 6.02 mₑ. At the edge's own wavevector, the next band lies 0.20 eV higher. Among the states within 0.1 eV of the edge, that vertical distance falls to about 0.08 eV.", "Holes, whose edge lies at a point near k = (0.02, 0.25, −0.47): 1.70 mₑ at 10° from [1−11], 11.9 at 18° from the normal to the ac plane and 110 at 16° from a, with a harmonic mean of 4.40. Their density-of-states mass, with all bands and valleys, is 9.42 mₑ. At the edge's own wavevector, the next band lies 0.11 eV lower. Among the states within 0.1 eV of the edge, that vertical distance falls to about 0.01 eV.", "The remaining notes are on the crystal's structure and ground state.", "Its volume ends 7% smaller than in the measured structure from which it began. The calculation leaves out thermal and zero-point expansion."], "on_the_method": {"known_error": "We have no test on crystals of molecules or on bands as narrow as its electrons' and holes', whose masses depend strongly on the functional, and whose real carriers often hop as small polarons."}}, "run_times": {"this_property": ["r²SCAN+rVV10 single point with band energies, 6 runs (80 atoms, 16 k-points): from 8 s (bands at 1 k-point) to 2.9 min (bands at 320 k-points) on 16 vCPUs, summing to 7.5 min.", "BoltzTraP2, band interpolation and Boltzmann transport (80 atoms, 6 bands, 571 irreducible k-points): 6 s on 4 vCPUs (AMD EPYC).", "Together these used 2.0 vCPU-hours."]}}